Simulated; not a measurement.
{"formula": "AuTiF6", "space_group": "P-1", "property": "one free layer's structure and bands, and the energy to peel it off the crystal", "method": {"name": "r²SCAN+U+rVV10 (U = 1.4 eV on Ti), with HSE06 for the gap that is marked so", "program": "dft", "known_error": "Layers with moments or a Hubbard U are all but untested against measurement, and in our tests of r²SCAN+rVV10 on others its exfoliation energies lay within the wide scatter of measurements for three crystals and 35% under the one measurement for a fourth, the gaps of 11 monolayers were on average a fifth narrower than tunnelling spectra give on a substrate (which itself narrows them), and the ionisation energies of three dichalcogenides were within 0.15 eV of the usual values on a substrate, so that with the narrow gaps their affinities came out 0.4 to 0.6 eV too large, while wide-gap BN's ionisation energy was 1.5 eV too small. Those tests were all without HSE06."}, "notes": ["Energies are for each Å² that the layer has in the crystal.", "The gap is called direct or indirect in the zone of the layer's magnetic cell.", "Here k is in the reciprocal vectors of the layer's cell.", "The layer's gap and levels depend on the Hubbard U, and on the program: in our tests on three such layers, two programs' gaps differed by 0.03 to 0.5 eV.", "The layer's other figures leave out spin–orbit coupling.", "The free layer keeps the order of spins that it has within the crystal, and no other was tried.", "The layer was relaxed with about 14 Å of vacuum between its images, keeping its symmetry, and wasn't tested for distortions or unstable vibrations. Its cell is converged to about 0.3% by its stress, with any steps made between relaxations in fixed cells.", "The space group and the ground state are the bulk crystal's, as are the sizes of the errors in the later notes, though their warnings about the method hold for the layer too.", "The remaining notes are on the crystal's structure and ground state.", "With spin–orbit coupling a gap in r²SCAN+U+rVV10 is usually too narrow, so it needn't be nearer the real one than the gap without.", "r²SCAN+U+rVV10 can choose the wrong magnetic order, or give one to a crystal that really has none."], "caution": "Some of these results are doubtful; see the notes after them.", "values": {"exfoliation_energy_meV_per_Å2": 22.8, "exfoliation_energy_meV_per_atom": 78, "layer_band_gap_eV": 1.48, "layer_gap_is_direct": null, "layer_least_direct_gap_eV": 1.52, "layer_least_direct_gap_at": "k = (0, 0.5)", "layer_band_gap_hse06_eV": 3.03, "layer_band_gap_with_spin_orbit_eV": 1.37, "layer_ionisation_energy_eV": 8.37, "layer_electron_affinity_eV": 6.89, "layer_magnetic_order": "antiferromagnetic", "layer_thickness_between_outermost_nuclei_Å": 2.74, "layer_strain_when_freed_percent": {"least": -5.6, "greatest": 0.1}, "layer_spacing_in_the_crystal_Å": 3.97, "shortest_contact_between_layers_Å": 2.66}, "structure": {"free_layer": {"layer_group_in_its_standard_setting": "p-1", "cell": {"a": 5.443, "b": 9.522, "gamma": 94.48}, "columns": ["element", "x", "y", "height_Å", "moment_within_its_sphere_μB"], "atoms": [["Au", 0.0, 0.0, 0.0, 0.59], ["Au", 0.0, 0.5, 0.0, -0.59], ["Ti", 0.5, 0.25, 0.0, 0.0], ["Ti", 0.5, 0.75, 0.0, 0.0], ["F", 0.4646, 0.1273, -1.37, -0.01], ["F", 0.4646, 0.6273, -1.37, 0.01], ["F", 0.7269, 0.3736, -1.009, -0.08], ["F", 0.7269, 0.8736, -1.009, 0.08], ["F", 0.2231, 0.3426, -0.655, -0.07], ["F", 0.2231, 0.8426, -0.655, 0.07], ["F", 0.7769, 0.1574, 0.655, 0.07], ["F", 0.7769, 0.6574, 0.655, -0.07], ["F", 0.2731, 0.1264, 1.009, 0.08], ["F", 0.2731, 0.6264, 1.009, -0.08], ["F", 0.5354, 0.3727, 1.37, 0.01], ["F", 0.5354, 0.8727, 1.37, -0.01]], "relaxed_in": "r²SCAN+U+rVV10 (U = 1.4 eV on Ti)"}, "bulk_crystal": {"cell": {"a": 4.999, "b": 5.008, "c": 5.47, "alpha": 66.73, "beta": 87.76, "gamma": 61.4}, "sites": [["Au", "1a", 0, 0, 0], ["Ti", "1f", 0.5, 0, 0.5], ["F", "2i", 0.1393, 0.1459, 0.2626], ["F", "2i", 0.2425, 0.1888, 0.7228], ["F", "2i", 0.4847, 0.3965, 0.2959]], "relaxed_in": "r²SCAN+U+rVV10 (U = 1.4 eV on Ti)", "starting_structure": "a calculated one from the Alexandria database"}}, "ground_state": {"method": "r²SCAN+U+rVV10", "program": "dft", "energy_above_hull_meV_per_atom": 49, "magnetic_order": "antiferromagnetic"}, "notes_on_the_results": {"notes": ["The layer changes its shape when it's freed, with atoms moving by up to 0.7 Å.", "The layer's gap comes out indirect, with its valence top at k = (0, 0.5) and its conduction bottom at a point near k = (0.33, 0.42), but by under 0.1 eV, too little for the method to settle.", "In HSE06, by the DFT code, at the same positions and without spin–orbit coupling, the layer's gap is 3.03 eV. The crystal's gap in HSE06 is 3.03 eV.", "In the DFT code's r²SCAN+U+rVV10, the layer's gap is 1.37 eV with spin–orbit coupling and 1.48 eV without. The run with the coupling was started with the spins along the layer's normal.", "The cell given is the layer's magnetic one, with 2 times the area of its chemical cell.", "The shortest contact between the crystal's layers is Au–F, which may be partly a chemical bond, unlike those in the van der Waals crystals of our tests.", "The remaining notes are on the crystal's structure and ground state.", "The crystal has moments on Au, which has no U, and in our tests on such compounds the gap in r²SCAN+U+rVV10 was typically a third of HSE06's."]}, "run_times": {"this_property": ["r²SCAN+U+rVV10 single point, 12 runs (16 atoms, spin-polarised): from 14 s (15 k-points, cell with vacuum) to 26 s (105 k-points) on 16 vCPUs (AMD EPYC), summing to 3.4 min.", "r²SCAN+U+rVV10 relaxation in a fixed cell, 11 runs (16 atoms, 15 k-points, spin-polarised, cell with vacuum): from 17 s (3 steps) to 38 s (9 steps) on 16 vCPUs (AMD EPYC), summing to 4.2 min.", "r²SCAN+U+rVV10 single point with band energies, 5 runs (16 atoms, spin-polarised, cell with vacuum): from 17 s (8 k-points, bands at 14 k-points) to 28 s (15 k-points, bands at 38 k-points) on 16 vCPUs (AMD EPYC), summing to 2.1 min.", "HSE06 single point with band energies (16 atoms, 8 k-points, bands at 2 k-points, spin-polarised, cell with vacuum): 65 s on 32 vCPUs (AMD EPYC).", "HSE06 single point with band energies (16 atoms, 36 k-points, bands at 7 k-points, spin-polarised): 62 s on 16 vCPUs (AMD EPYC).", "r²SCAN+U+rVV10+SOC single point with band energies, 2 runs (16 atoms, 8 k-points, cell with vacuum): 2.3 min (bands at 14 k-points) and 6.5 min (with a search for the band edges over many further k-points) on 16 vCPUs (AMD EPYC).", "Together these used 5.8 vCPU-hours."]}}